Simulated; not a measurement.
{"formula": "Cs3AuSn4", "space_group": "Pmmn", "property": "Mössbauer parameters", "of": {"nucleus": "119Sn"}, "method": {"name": "r²SCAN", "program": "dft", "known_error": "In our tests its isomer shifts missed 27 measured ones by 0.12 mm/s on average, and its splittings were typically a quarter off, and too large for tin(II)."}, "notes": ["The parameters are for atoms at rest. Velocities are for the γ ray of 23.87 keV. The splitting has the sign of eQVzz, for the excited level's tabulated quadrupole moment Q of −132 mb (Stone, IAEA, INDC(NDS)-0833, 2021). A site's number counts its element's sites in the structure's order.", "The isomer shift is against CaSnO₃ or SnO₂, from the density at the nucleus by a straight line that is fitted to the measured shifts of 27 sites. How well it ranks similar crystals hasn't been tested.", "Spin–orbit coupling is left out, which can move the gradients at and beside Au and Sn. In our tests it moved some heavy elements' by next to nothing, and Bi's in Bi₂Se₃ by over half.", "The remaining notes are on the crystal's structure and ground state.", "In an intermetallic compound, boride, carbide or silicide of a transition metal, the gap in r²SCAN can be too wide as well as too narrow."], "structure": {"origin_choice": 2, "cell": {"a": 7.584, "b": 13.907, "c": 6.654}, "sites": [["Cs", "2a", 0.25, 0.25, 0.0516], ["Cs", "4e", 0.25, 0.01, 0.6642], ["Au", "2b", 0.25, 0.75, 0.8121], ["Sn", "4e", 0.25, 0.639, 0.164], ["Sn", "4f", 0.5461, 0.25, 0.5407]], "relaxed_in": "r²SCAN", "starting_structure": "a calculated one from the Alexandria database"}, "values": {"sites": {"Sn1": {"isomer_shift_mm_per_s": 2.29, "quadrupole_splitting_mm_per_s": -0.51, "Vzz_1e21_V_per_m2": 6.16, "asymmetry": 0.17, "Vzz_axis": "at 39° to its shortest bond (to Au)"}, "Sn2": {"isomer_shift_mm_per_s": 2.33, "quadrupole_splitting_mm_per_s": -0.49, "Vzz_1e21_V_per_m2": 5.79, "asymmetry": 0.31, "Vzz_axis": "towards a neighbouring Sn"}}, "mean_isomer_shift_mm_per_s": 2.31}, "ground_state": {"method": "r²SCAN", "program": "dft", "energy_above_hull_meV_per_atom": 0, "magnetic_order": "none"}, "notes_on_the_results": {"notes": ["By Löwdin's projections, Sn1's valence shell holds 1.56 s and 2.70 p electrons, of which the p orbital along the axis of Vzz holds 0.86 electrons, and the two across it 0.92 each on average; Sn2's valence shell holds 1.56 s and 2.68 p electrons, of which the p orbital along the axis of Vzz holds 0.85 electrons, and the two across it 0.92 each on average. These counts move charge from anions to cations, so they compare only between sites with like neighbours, and to about 0.03 electron. In our tests an imbalance of under 0.2 electron followed the gradient poorly. In a few test crystals an s electron was worth about +3.6 mm/s of shift, and a p electron −0.4."]}, "run_times": {"this_property": ["r²SCAN single point with electric field gradients (16 atoms, 72 k-points): 52 s on 4 vCPUs (Intel Xeon).", "r²SCAN single point (16 atoms, 72 k-points): 85 s on 4 vCPUs (Intel Xeon).", "Together these used 9.1 vCPU-minutes."]}}